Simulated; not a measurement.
{"what": "The least recoil energy that knocks MoO₄ off a surface, as in sputtering and in the ion step of plasma atomic layer etching", "surface": "a monolayer of MoS₂, then modified (S replaced by 2 O: 16 in the cell, or 11.5 per nm²)", "kick": "It's given to the group MoO₄, led by its Mo, with ligands that it shared with its neighbours, along the outward normal. All its atoms get the same velocity, whereas a real collision usually hits one. Of a recoil of the Mo alone, only 60% would be the motion of the group as a whole, so its threshold could be quite different.", "series": "Other records change the material, its ending, the modifier, its coverage, the kicked atoms or the angle.", "method": "Born–Oppenheimer molecular dynamics in plane-wave PAW DFT, with r²SCAN in VASP, a cutoff of 400 eV and no dipole correction. It has Γ alone, Gaussian smearing of 0.08 eV, whose free energy it follows, and the PAW files Mo, O and S.", "search": "The kicked atoms are given one common velocity, and the rest start still, at 0 K. Velocity Verlet moves them on VASP's forces, with no thermostat and a time step that keeps each move under about 0.1 Å. As bonds stretch, the electrons are solved again from spin-polarised starts, and a lower state is taken. A trial near the threshold then goes back to about where that state became the lower. The energy that it still gains is added to the outward motion of the kicked atoms and their ligands. A trial ends once the leading atom has turned back, or has come clear, with whatever it carries, by 2.5 Å more than the covalent radii's sum and at least 4 Å, or by 0.8 Å less once it's over the whole slab and pulled by under 0.2 eV/Å. One that does neither in 1.6 ps or 700 steps, or that nears the slab's next image, counts as not leaving. One that is clear counts as leaving if it has energy to spare. That is its kinetic energy along the normal, less the binding that remains and the numerical drift of the total energy, of which a hot molecule, or one with atoms that weren't kicked, is charged only its rise's share. The binding comes from the slab and the fragment calculated apart, each neutral and as it stands. Kicks are tried until one that takes it off and one that doesn't lie within 6%. That assumes that a stronger kick never does less, which can fail where the atom runs into others or can take them with it. Where that seemed likely, a weaker kick was tried too.", "limits": "This is one site and one direction, and counts only the first flight. What leaves is taken to be neutral, and the electrons stay in their lowest state that was found. Their total spin is free to change, which a real flight may be too quick for, and would then cost more. There are no vibrations, which would spread the threshold, and no spin–orbit coupling, which would lower it for a heavy open-shell atom. It isn't the ion energy at which sputtering begins, since an ion passes on only part of its energy, and that has to be turned outwards.", "check_against_measurements": "Three thresholds in r²SCAN were checked against electron-beam damage. A threshold's largest part is the energy to free an atom, which was checked by 24 elements' cohesive energies, without zero-point or spin–orbit terms. In r²SCAN those are a mean of 0.36 eV (6%) off, and the differences between elements 0.51 eV (25%), of which 94% have the right sign. The three thresholds meet the marks that were set beforehand, and those differences miss theirs, of 20%. Neither check has a surface of this sort, so it's unchecked.", "slab": "Mo₁₆O₃₂S₁₆, over 140 Å². The sheet has the bulk crystal's lattice, and hangs free. The modified layer is the lowest, in r²SCAN+rVV10 in our DFT code, of those that learned potentials proposed after 34,861 trial structures. A plasma leaves a layer that is less ordered, and often thicker. Its lattice is r²SCAN+rVV10's, from our DFT code. Its free atoms were relaxed in r²SCAN in VASP, to a largest force of 0.04 eV/Å.", "threshold_in_r²SCAN": {"eV": 23.4, "between_eV": [22.75, 24.06], "found": "as the middle of those two kicks, to within 2.8%", "the_Mo_leaves_just_above_it_as": "MoO₃"}, "the_kicked_atoms": {"about": "In r²SCAN, before the kick. Bonds are judged by distance, up to 1.25 times the covalent radii's sum, but none is counted between a compound's cations, and only one for an H on a non-metal. Bader's charges scatter by about 0.1 e between like atoms.", "kicked_mass_Da": 159.9, "depth_of_the_Mo_under_the_highest_atom_Å": 1.85, "bonds_to_the_rest_Å": {"Mo–O": [1.87, 2.47], "O–Mo": [1.79, 1.87, 1.98]}, "bonds_within_the_group_Å": {"Mo–O": [1.69, 1.9, 1.93, 2.16]}, "in_the_way": "Going straight, a kicked O would pass 2.27 Å from Mo 31. They're 2.93 Å apart at rest, and their covalent radii sum to 2.20.", "Bader_charges_e": {"the_kicked_Mo": 2.43, "the_whole_group": -0.86, "mean_of_the_atoms_that_hold_it": {"Mo": 2.14, "O": -0.96}}, "the_slab's_gap_on_these_k_points_eV": 0.98}, "frozen_removal_energy": {"about": "The energy to take the kicked atoms far away with every atom frozen, theirs and the slab's, as single points on the r²SCAN structure. The slab and the free atoms are each neutral, and each the lowest that a few starting spins led to. The other methods start from r²SCAN's electronic states, and only rVV10 has long-range dispersion. Nothing relaxes, so it's more than a desorption energy.", "eV": {"r²SCAN": 16.03, "r²SCAN+rVV10": 16.58, "PBEsol": 16.28, "RPBE": 13.58, "HSE06": 15.51}, "the_methods": "agree that it costs energy", "spread_eV": 3.0, "spread_%_of_r²SCAN's": 18.7, "moments_in_r²SCAN_μB": {"free MoO₄": 2, "the slab that is left": 2.0}}, "trials_in_r²SCAN": [{"kick_eV": 22.75, "outcome": "the Mo turned back", "kicked_atoms_that_the_Mo_left_behind": ["O"], "after_fs": 363, "steps_calculated": 201, "highest_rise_of_the_group's_centre_Å": 6.68, "gained_by_changes_of_spin_state_eV": 0.02, "drift_of_the_total_energy_%_of_the_kick": 2.0}, {"kick_eV": 24.06, "outcome": "MoO₃ leaves", "kicked_atoms_that_the_Mo_left_behind": ["O"], "after_fs": 232, "steps_calculated": 147, "highest_rise_of_the_group's_centre_Å": 7.33, "kinetic_energy_along_the_normal_eV": 2.45, "binding_that_remains_eV": 0.15, "spare_eV": 2.01, "gained_by_changes_of_spin_state_eV": 0.03, "drift_of_the_total_energy_%_of_the_kick": 2.2}, {"kick_eV": 25.44, "outcome": "MoO₃ leaves", "kicked_atoms_that_the_Mo_left_behind": ["O"], "after_fs": 176, "steps_calculated": 114, "highest_rise_of_the_group's_centre_Å": 6.62, "kinetic_energy_along_the_normal_eV": 5.6, "binding_that_remains_eV": 0.05, "spare_eV": 5.28, "drift_of_the_total_energy_%_of_the_kick": 1.6}, {"kick_eV": 28.44, "outcome": "MoO₃ leaves", "kicked_atoms_that_the_Mo_left_behind": ["O"], "after_fs": 156, "steps_calculated": 99, "highest_rise_of_the_group's_centre_Å": 6.63, "kinetic_energy_along_the_normal_eV": 8.41, "binding_that_remains_eV": 0.13, "spare_eV": 8.0, "drift_of_the_total_energy_%_of_the_kick": 1.3}], "the_slowest_flight_that_left": {"about": "In r²SCAN, after the kick of 24.06 eV. The rise, the kinetic energy and the pull are along the normal, for the centre of mass of the kicked atoms with any ligands that hung on them, less any that have broken away. Their moment is that within the PAW spheres, which hold only part of it.", "columns": ["fs", "rise_Å", "kinetic_energy_eV", "the_cell's_potential_energy_eV", "pull_back_eV_per_Å", "moment_μB"], "rows": [[9.73, 0.52, 21.95, 2.01, 6.56, 0.0], [20.14, 1.03, 18.39, 4.49, 6.71, 0.0], [30.7, 1.51, 15.6, 5.18, 4.85, 0.0], [42.78, 2.01, 13.52, 5.89, 3.7, 0.0], [57.12, 2.57, 11.46, 7.28, 3.84, 0.0], [69.76, 3.02, 9.67, 8.26, 3.96, 0.0], [85.38, 3.53, 8.26, 9.77, 0.82, 0.0], [101.88, 4.04, 7.49, 10.48, 3.33, 0.0], [118.45, 4.5, 5.53, 11.54, 4.58, 0.0], [141.22, 5.03, 4.04, 12.12, -0.38, 0.0], [164.05, 5.52, 3.23, 12.53, 3.06, 0.0], [173.51, 6.14, 3.64, 12.48, 1.03, 0.0], [190.41, 6.51, 3.32, 12.87, 0.97, 0.23], [215.84, 7.02, 2.68, 13.89, 1.34, 0.44]], "hardest_pull_eV_per_Å": 7.08, "at_a_rise_of_Å": 0.78, "as_MoO₃_comes_clear": {"angle_from_the_normal_deg": 23, "kinetic_energy_of_its_sideways_motion_eV": 0.45, "kinetic_energy_of_its_rotation_and_vibration_eV": 3.52, "kinetic_energy_of_the_slab_eV": 5.03, "largest_move_of_an_atom_of_the_slab_Å": 4.21}}, "tests_of_the_method": {"The frozen removal energy in r²SCAN on a shifted 2×2 mesh": {"eV": 16.03, "difference_eV": 0.0, "difference_%": 0.0}, "The frozen removal energy in r²SCAN with harder or semicore PAW files at 600 eV": {"eV": 16.68, "difference_eV": 0.65, "difference_%": 4.0}}, "structure": {"about": "In Å, with atoms counted from 0.", "cell": [[12.693, 0.0, 0.0], [-6.346, 10.992, 0.0], [0.0, 0.0, 19.4]], "symbols": ["S", "S", "S", "S", "S", "S", "S", "S", "S", "S", "S", "S", "S", "S", "S", "S", "Mo", "Mo", "Mo", "Mo", "O", "O", "O", "O", "O", "O", "O", "O", "Mo", "Mo", "Mo", "Mo", "O", "O", "O", "O", "O", "O", "O", "O", "Mo", "Mo", "Mo", "Mo", "O", "O", "O", "O", "O", "O", "O", "O", "Mo", "Mo", "Mo", "Mo", "O", "O", "O", "O", "O", "O", "O", "O"], "positions": [[1.682, 0.735, 1.542], [-0.113, 3.612, 2.115], [-1.379, 6.561, 2.162], [-3.154, 9.185, 2.179], [4.969, 1.064, 2.162], [3.193, 3.689, 2.178], [1.682, 6.231, 1.543], [-0.113, 9.108, 2.115], [8.028, 0.735, 1.542], [6.235, 3.615, 2.114], [4.968, 6.561, 2.163], [3.192, 9.185, 2.178], [11.313, 1.064, 2.162], [9.538, 3.689, 2.179], [8.028, 6.231, 1.543], [6.234, 9.11, 2.114], [1.453, 6.05, 5.793], [-1.284, 4.727, 3.527], [-3.525, 7.175, 3.05], [-2.732, 14.18, 6.473], [-1.914, 8.742, 4.84], [1.661, 7.528, 4.614], [-2.95, 5.739, 4.297], [0.476, 6.648, 7.034], [-4.135, 15.414, 6.496], [0.129, 5.221, 4.772], [-3.249, 12.502, 6.823], [-1.592, 14.642, 7.646], [1.453, 11.545, 5.793], [-1.284, 10.222, 3.527], [-3.524, 12.671, 3.049], [-2.732, 19.676, 6.474], [-1.916, 14.238, 4.84], [1.66, 13.023, 4.613], [-2.949, 11.234, 4.296], [0.475, 12.143, 7.034], [-4.135, 20.91, 6.496], [0.129, 10.716, 4.772], [-3.25, 17.997, 6.824], [-1.592, 20.138, 7.646], [7.798, 6.05, 5.793], [5.062, 4.727, 3.527], [2.822, 7.175, 3.05], [3.613, 14.18, 6.473], [4.431, 8.742, 4.84], [8.006, 7.527, 4.614], [3.397, 5.739, 4.296], [6.82, 6.647, 7.034], [2.211, 15.415, 6.496], [6.475, 5.22, 4.772], [3.095, 12.502, 6.823], [4.752, 14.642, 7.647], [7.8, 11.546, 5.792], [5.061, 10.223, 3.527], [2.821, 12.671, 3.05], [3.614, 19.676, 6.474], [4.433, 14.239, 4.84], [8.008, 13.023, 4.613], [3.396, 11.235, 4.296], [6.822, 12.144, 7.033], [2.211, 20.911, 6.495], [6.475, 10.717, 4.772], [3.095, 17.999, 6.823], [4.753, 20.138, 7.647]], "held_atoms": [], "kicked_atoms": [16, 23, 21, 24, 38], "direction_of_the_kick": [0, 0, 1], "moves_of_over_0.2_Å_by_the_end_of_the_trial_at_24.06_eV": {"S 1": [0.01, 0.06, 0.6], "S 2": [-0.12, 0.02, 0.2], "S 5": [-0.06, -0.04, 0.66], "S 7": [0.12, -0.15, 0.27], "S 8": [0.18, -0.26, 0.14], "S 9": [-0.23, -0.74, 0.85], "S 11": [-0.11, -0.46, 1.62], "S 12": [0.19, 0.52, 0.26], "S 13": [-0.21, -0.04, 0.03], "S 15": [-0.19, 0.23, 0.14], "Mo 16": [1.69, 0.36, 7.44], "Mo 17": [-0.18, 0.24, 0.52], "Mo 19": [0.3, 0.31, 1.19], "O 20": [-0.01, 0.18, 0.25], "O 21": [0.94, -1.22, 10.2], "O 22": [-0.31, -0.05, 0.11], "O 23": [4.38, -0.69, 5.9], "O 24": [1.68, 0.87, 1.29], "O 25": [-0.41, 0.4, 0.53], "O 26": [-0.56, 0.91, 0.15], "O 27": [-0.23, -0.74, 1.51], "Mo 28": [-0.08, -0.07, 0.21], "Mo 30": [-0.1, -0.19, 0.2], "Mo 31": [-1.22, -0.07, 2.13], "O 32": [0.61, 0.25, 1.01], "O 35": [-0.29, 0.13, -0.14], "O 36": [-0.25, -0.02, 0.85], "O 38": [-1.22, -0.25, 5.19], "O 39": [-0.65, -0.53, 1.15], "Mo 41": [-0.14, -0.3, 0.75], "Mo 42": [0.27, -0.54, -0.01], "Mo 43": [-0.25, 0.02, 0.22], "O 44": [-2.46, -1.6, 3.02], "O 46": [-0.1, -0.16, 0.34], "O 48": [-0.26, -0.02, 0.05], "O 49": [0.02, 0.18, -0.11], "O 50": [-0.22, -0.01, 0.21], "O 51": [-0.47, 0.12, 0.35], "Mo 52": [0.02, 0.31, 0.37], "Mo 53": [0.08, 0.42, 0.21], "Mo 55": [-0.06, 0.16, 0.17], "O 56": [-0.14, 0.03, 0.31], "O 58": [0.13, 0.0, 0.24], "O 59": [-0.14, 0.16, 0.28], "O 60": [0.11, 0.35, 0.4], "O 61": [-0.04, 0.23, 0.3]}}, "run_times": ["r²SCAN relaxation in VASP (64 atoms): 1,970 s on 16 vCPUs (Intel Xeon).", "single point in VASP (r²SCAN), 9 runs (59 to 64 atoms): 109 to 1,327 s each on 16 vCPUs (AMD EPYC, Intel Xeon).", "single points of a free atom or molecule in VASP, in several spin states (r²SCAN), 5 runs (4 to 5 atoms): 129 to 980 s each on 16 vCPUs (AMD EPYC, Intel Xeon).", "a leg of a r²SCAN trajectory in VASP, 20 runs (64 atoms): 474 to 8,759 s each on 16 vCPUs (AMD EPYC, Intel Xeon).", "single points in VASP (r²SCAN, r²SCAN+rVV10, PBEsol, RPBE), 2 runs (59 to 64 atoms): 181 to 296 s each on 16 vCPUs (AMD EPYC).", "single points of a free atom or molecule in VASP, in several spin states (r²SCAN, r²SCAN+rVV10, PBEsol, RPBE) (5 atoms): 948 s on 16 vCPUs (AMD EPYC).", "r²SCAN single point in VASP, with Bader's charges by critic2 (64 atoms): 244 s on 16 vCPUs (AMD EPYC).", "single points in VASP (r²SCAN, HSE06), 2 runs (59 to 64 atoms): 601 to 934 s each on 16 vCPUs (AMD EPYC, Intel Xeon).", "single points of a free atom or molecule in VASP, in several spin states (r²SCAN, HSE06) (5 atoms): 1,102 s on 16 vCPUs (AMD EPYC)."]}